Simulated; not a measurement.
{"formula": "Ru3Ir", "space_group": "Pmm2", "property": "optical response and colour of a metal", "method": {"name": "r²SCAN", "program": "dft", "known_error": "In our tests on 21 metals, its reflectance near 633 nm missed the measured one by 4 percentage points in the median, but by 19 to 28 in copper, TiN and AuAl₂, and in an earlier test by 38 in VN."}, "notes": ["The spectrum is that of independent particles, without local fields or spin–orbit coupling. The free electrons' damping isn't calculated, but taken as 0.1 eV. The transitions between bands are smeared by 0.1 eV, and their lifetimes, which would smooth peaks and dips, are left out.", "A reflectance is a flat surface's at normal incidence, and the colour is that of its mirror reflection in daylight. They and ε are means over polarisations. The film is free-standing and has that mean ε, and the sunlight is AM1.5G. The sphere is far smaller than the wavelength, and a value for a range is a mean over photon energy. The dip is the lowest clear local minimum from 390 to 750 nm, and its place is only rough.", "The lowest plasmon is taken as the first energy at which ε₁ rises through zero with an ε₂ under 2, or under 5 if that zero is sharp. The strongest peak of energy loss can lie far higher. Over 8 eV ε₁ often grazes zero, so the plasmon can be many eV wide, and another zero could have counted. Its energy hasn't been tested against measurement."], "caution": "The crystal's structure or ground state is in some doubt; see the notes after the results.", "structure": {"cell": {"a": 2.711, "b": 4.287, "c": 4.7}, "sites": [["Ru", "1a", 0, 0, 0], ["Ru", "1b", 0, 0.5, 0.3311], ["Ru", "1c", 0.5, 0, 0.4965], ["Ir", "1d", 0.5, 0.5, 0.8314]], "relaxed_in": "r²SCAN", "starting_structure": "a calculated one from the Alexandria database"}, "values": {"unscreened_plasma_energy_of_free_electrons_eV": 8.3, "least_unscreened_plasma_energy_over_polarisations_eV": 8.04, "polarisation_of_plasmon_and_onset": "none, as they are those of the mean ε", "lowest_plasmon_eV": 10.61, "interband_onset_eV": null, "reflectance_percent": {"450 nm": 73, "550 nm": 70, "633 nm": 67, "650 nm": 66}, "permittivity_at_633_nm": {"ε1": 8.4, "ε2": 51}, "dip_in_reflectance": {"wavelength_nm": 700, "reflectance_percent": 65}, "interband_ε2": {"0.5 eV": 53, "0.75 eV": 43, "1 eV": 41, "1.25 eV": 36, "1.5 eV": 41, "2 eV": 52, "3 eV": 33, "5 eV": 8.9}, "colour_CIELAB": {"L*": 87, "a*": -2, "b*": -2, "C*": 3}, "sunlight_absorbed_by_an_opaque_piece_percent": 28, "daylight_through_a_10_nm_film_percent": 6, "width_of_hyperbolic_range_eV": 0.0, "absorption_of_a_small_sphere_in_water_um2_per_um3": {"400 to 700 nm": 5.5, "700 to 1350 nm": 3.1}, "mean_interband_ε2_from_800_to_2500_nm": 41}, "ground_state": {"method": "r²SCAN", "program": "dft", "energy_above_hull_meV_per_atom": 12, "magnetic_order": "none"}, "notes_on_the_results": {"notes": ["The free electrons' plasma energy is 8.30 eV (8.3 along a, 8.6 along b and 8.0 along c). The mean ε₁ first rises through zero at 1.51 eV, but with an ε₂ of 43 that is too damped to count as a plasmon. The lowest zero that is sharp, or has little loss, is the plasmon at 10.61 eV.", "Up to 8 eV, the mean ε₂ of the transitions between bands has a local peak of 55 at 2.2 eV. It is already over 1 at 0.3 eV, the lowest energy that is looked at, so no onset is given. A clear window, in which it stays under 1 just above the plasmon, is looked for only where the plasmon lies under 5 eV.", "At 633 nm, by axis, ε is 18 + 52i along a, −13 + 48i along b and 20 + 52i along c. Depending on the polarisation, it reflects 64% along a, 71% along b and 64% along c, a contrast of 7 points.", "The absorption of a small sphere of it in water has no strong, clear peak between 0.5 and 5 eV, but rises to 34 μm² per μm³ by 5 eV. The sphere's plasmon needs ε₁ near −3.5 and a small ε₂.", "From 1.25 eV to 2.32 eV, ε₁ is negative for one polarisation and positive for another. But to count as hyperbolic it has to be larger in size than ε₂ in both, and no such range is 0.05 eV wide. Within that stretch it comes nearest at 1.71 eV, where ε is 13 + 42i along a, −16 + 48i along b and 13 + 41i along c.", "The remaining notes are on the crystal's structure and ground state.", "The crystal lies 12 meV per atom above another structure of this formula, one from the Materials Project in space group P6_3/mmc."]}, "run_times": {"this_property": ["r²SCAN single point with independent-particle optics (4 atoms, 1,078 k-points, 539-point k-mesh for the optics, 74 bands, k·p interpolation between the k-points): 1.8 min on 4 vCPUs (Intel Xeon)."]}}